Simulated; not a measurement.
{"film": "amorphous In–Ga–Zn oxide (In:Ga:Zn = 4:1:1)", "defect": "one added H", "method": "Plane-wave PAW DFT in VASP 6.6.1, with the potentials In_d, Ga_d_GW, Zn, O and H, at 450 eV, in a periodic amorphous cell of about 72 metal atoms, made self-consistent at the one k-point (¼, ¼, ¼). Each run begins with a rough one in PBEsol, which in a charged cell gives a BRMIX warning, as it starts from neutral atoms. Every run is a single point at a structure that r²SCAN relaxed in our DFT code, in a cell that a learned potential had quenched. A defect's structure is a minimum from a search about one site. It needn't be the lowest there, nor its charge the stable one. The cell has one defect for about 100 O, and a uniform background cancels any charge. Its O are matched to the perfect film's by the least movement, which also names any vacant site, and a distance from the defect is from the nearest of that site and its H. r²SCAN and LAK are meta-GGAs, and HSE06 is a screened hybrid. A quadrupole coupling, as NMR sees it, is C_Q = eQV_zz/h, where V_zz is the largest principal value in size of the electric field gradient at the nucleus, with the atoms at rest and no spin. η is that tensor's asymmetry, from 0 to 1, and near 1 the sign of C_Q means little. Q is 2.85783 for ²H, −25.58 for ¹⁷O, 772 for ¹¹⁵In, 107 for ⁷¹Ga and 122 for ⁶⁷Zn, in mb (Pyykkö, Mol. Phys. 116, 1328, 2018), the last good to 8%. The cores are frozen, so their polarisation is left out. The atoms described are any H, any hydroxyl's O, the nearest metal to any H on metal and, where electrons are trapped, the nearby metal or pair of metals whose spheres gain most s electrons in r²SCAN. Beside an H, those must also match the metals that hold the electrons in our DFT code. If that leaves no O or no metal, the most changed one is added, which is that within 4 Å whose 1s level the defect moves most, up or down. In, Ga and Zn count as bonded to O within 2.65, 2.35 and 2.5 Å, and to H within 2.45, 2.2 and 2.25, and H to O within 1.3.", "film's_making": "The film is modelled by 7 cubic, periodic and stoichiometric cells of 174 atoms, with no surface and no hydrogen of their own. A learned potential cooled each from a melt, at 10 K/ps from 1,900 to 700 K, at no pressure. 1 more of this film's cells was dropped for beginning to crystallise. r²SCAN relaxed the cells to zero pressure, though a cube keeps a shear stress of about 1 GPa, and aged them: it put a vacancy (neutral, and +2) or a proton at each O, or a hydride beside each metal atom, relaxed, undid that and relaxed again, and kept any form that was over 0.04 eV lower with no O–O or metal–metal bond. A wider search can still find lower ones. A sputtered or ALD film isn't made so, and its structure may differ.", "known_errors": "Against PySCF's r²SCAN with all electrons in 11 small molecules, the gradients at In, Ga and Zn were on average 10 to 12% too small with the usual potentials, and 2 to 4% with semicore ones, which free the next s and p shells. With either they were about 4% too small at O, and 3% too large at H. In four cells of amorphous InGaZnO₄, semicore potentials raised In's by 10%, Ga's by 9% and Zn's by 4%. No value here is corrected for that. In five defects' cells with the usual potentials, a cutoff of 600 eV or four k-points moved an element's in r²SCAN by under 1% on average. No larger cell was tried, and no second code has repeated a film.", "lab_check": "Against seven measured couplings of Zn, Ga and O in crystalline oxides and hydroxides, r²SCAN's median miss was 20%, which misses our bar of 15%, LAK's 20% and HSE06's 18%. r²SCAN's were 20 to 26% too small at three Ga, 43% at the one Zn, and up to 17% too large at three O. With semicore potentials, which we tried afterwards, its median miss was 18%. We found none at In or H, or in a film.", "series": "Quadrupole couplings: added H atoms in amorphous In–Ga–Zn oxide (In:Ga:Zn = 4:1:1)", "cell": {"name": "cell 4, site 133", "atoms_with_no_defect": "In48 Ga12 Zn12 O102", "side_Å": 13.05, "film's_density_g/cm³": 6.37}, "charge": "−1", "hydrogen_is": "a hydroxyl", "atoms_within_4_Å_of_the_defect_or_described_below,_by_their_numbers_in_this_cell,_xyz_in_Å": "H 174: 0.00 0.00 0.00; O 74: -0.33 -0.21 0.90; Zn 65: 0.86 -1.38 -1.65; In 24: -0.44 0.66 -2.40; In 7: -2.30 0.70 0.99; In 33: 0.45 -2.19 1.37; O 77: -2.28 0.62 -1.15; O 100: 2.44 0.39 -0.95; In 30: 0.77 1.03 2.45; O 153: 0.35 2.48 -1.31; O 133: 1.90 -2.20 -0.18; O 95: -0.91 2.18 1.82; O 156: 1.94 -0.83 2.31; O 93: -1.05 -3.12 0.18; Zn 61: -0.83 3.20 0.11; O 94: 1.96 2.35 1.34; In 9: 3.35 -0.82 0.55; In 8: 2.51 2.43 -0.64; O 141: -3.30 -1.29 0.24; Ga 51: -3.15 -1.06 -1.74; O 128: -1.84 -0.97 -3.28; O 75: -0.98 -2.36 2.94; O 79: 0.51 -3.20 -2.30", "about_this_form": ["In r²SCAN this form's highest filled level lies over the conduction edge or within 0.3 eV of it, so in a larger cell the band may take its electrons.", "Its H is bonded as at charge +1, and metals nearby trap the two further electrons. Except in Ga-rich films with no In, such forms nearly always lie over their site's form at +1 in HSE06, even with the Fermi level at the conduction edge."], "nuclei": [{"nucleus": "²H of atom 174", "is": "a hydroxyl's H", "neighbours_(and_how_many_O_each_metal_has)": "nearest O at 0.980 and 2.63 Å; its O has In at 2.18 Å (6 O), In at 2.18 Å (6 O), In at 2.27 Å (6 O)", "C_Q_MHz": {"r²SCAN": 0.26, "LAK": 0.257, "HSE06": 0.26}, "η": {"r²SCAN": 0.06, "LAK": 0.06, "HSE06": 0.06}}, {"nucleus": "¹⁷O of atom 74", "is": "a hydroxyl's O", "neighbours_(and_how_many_O_each_metal_has)": "In at 2.18 Å (6 O), In at 2.18 Å (6 O), In at 2.27 Å (6 O); H at 0.980 Å", "from_the_defect_Å": 0.98, "in_the_perfect_film": "In at 2.05 Å (5 O), In at 2.06 Å (6 O), In at 2.14 Å (6 O)", "moved_from_there_Å": 0.15, "in_the_perfect_film_in_r²SCAN": {"C_Q_MHz": 2.15, "η": 0.68}, "C_Q_MHz": {"r²SCAN": -6.39, "LAK": -6.67, "HSE06": -6.19}, "η": {"r²SCAN": 0.35, "LAK": 0.29, "HSE06": 0.39}}, {"nucleus": "¹¹⁵In of atom 24", "is": "a metal with a share of the trapped electrons", "neighbours": "O at 2.11, 2.23, 2.27 and 2.32 Å; nearest metal Zn at 2.53 Å", "from_the_defect_Å": 2.53, "in_the_perfect_film": "O at 2.10, 2.17, 2.19, 2.20 and 2.29 Å; nearest metal Zn at 3.03 Å", "moved_from_there_Å": 0.14, "s_electrons_gained_in_r²SCAN": 0.14, "in_the_perfect_film_in_r²SCAN": {"C_Q_MHz": 222, "η": 0.84}, "C_Q_MHz": {"r²SCAN": -320, "LAK": -330, "HSE06": -346}, "η": {"r²SCAN": 0.17, "LAK": 0.18, "HSE06": 0.18}}, {"nucleus": "⁶⁷Zn of atom 65", "is": "a metal with a share of the trapped electrons", "neighbours": "O at 1.97, 1.98 and 2.47 Å; nearest metal In at 2.53 Å", "from_the_defect_Å": 2.32, "in_the_perfect_film": "O at 1.90, 1.96, 1.96, 2.28 and 2.48 Å; nearest metal In at 2.70 Å", "moved_from_there_Å": 0.61, "s_electrons_gained_in_r²SCAN": 0.09, "in_the_perfect_film_in_r²SCAN": {"C_Q_MHz": 39.4, "η": 0.7}, "C_Q_MHz": {"r²SCAN": 37.5, "LAK": 38.5, "HSE06": 38.3}, "η": {"r²SCAN": 0.5, "LAK": 0.54, "HSE06": 0.57}}], "other_atoms_within_4_Å": {"columns": "the atom (and its neighbours), its distance from the defect in Å, C_Q in MHz in the perfect film in r²SCAN, the same here in r²SCAN, LAK and HSE06, and η here in r²SCAN", "rows": ["In 7 (6 O, was 5 O) 2.60 275 -269 -268 -283 0.84", "In 33 (6 O) 2.62 108 -119 -118 -126 0.93", "O 77 (In3Ga) 2.63 2.96 2.70 2.58 2.76 0.44", "O 100 (In3Zn) 2.64 4.12 3.05 2.98 3.31 0.60", "In 30 (6 O) 2.77 -106 227 227 236 0.49", "O 153 (In2GaZn) 2.83 1.67 -2.55 -2.54 -2.64 0.31", "O 133 (In3Zn) 2.92 -1.65 1.56 1.46 1.76 0.66", "O 95 (In2Zn2) 2.98 2.17 2.00 1.86 2.08 0.80", "O 156 (In4) 3.13 2.11 -1.76 -1.67 -1.82 0.69", "O 93 (In3) 3.29 4.23 4.45 4.08 4.77 0.39", "Zn 61 (4 O) 3.31 -15.5 17.6 18.0 18.2 0.82", "O 94 (In2GaZn) 3.34 -2.24 -2.23 -2.07 -2.37 0.39", "In 9 (6 O, was 5 O) 3.49 310 271 270 286 0.41", "In 8 (5 O) 3.55 -208 -226 -224 -236 0.88", "O 141 (In2Ga2) 3.55 -2.36 -2.18 -2.13 -2.21 0.50", "Ga 51 (5 O) 3.75 -18.5 -20.6 -20.8 -21.3 0.82", "O 128 (In3Ga) 3.89 1.51 2.93 2.97 3.23 0.27", "O 75 (In3) 3.89 -1.74 -1.54 -1.41 -1.68 0.52", "O 79 (In3Zn) 3.97 4.50 4.17 3.93 4.32 0.44"]}, "run_times": ["r²SCAN ground state, with core levels and field gradients, in VASP, 2 runs (174 to 175 atoms): 749 to 823 s each on 16 vCPUs (AMD EPYC).", "LAK ground state, with core levels and field gradients, in VASP (175 atoms): 857 s on 16 vCPUs (AMD EPYC).", "HSE06 ground state, with core levels and field gradients, in VASP (175 atoms): 2,923 s on 16 vCPUs (Intel Xeon)."]}